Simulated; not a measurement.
{"formula": "MgS", "space_group": "Fm-3m", "property": "point defect", "of": {"defect": "Sc on Mg's site"}, "method": {"name": "HSE06 supercell at one k-point, with the atoms held where r²SCAN left them after a search in PBEsol, and corrected for its size", "program": "VASP 6.6.1, with our DFT code for the band gap and the permittivities, and pydefect 0.10.1 for the correction", "known_error": "Twenty donors' levels were 0.13 eV from measured ones on average, but the eight deeper than 0.1 eV were 0.3 off and the worst 1.2."}, "notes": ["Charges from +1 to −1 were calculated, in a supercell of 54 atoms whose images lie 11.0 Å apart. There, at one mean-value k-point, away from Γ, VASP relaxed eight defect structures with PBEsol, and then, with r²SCAN, the best at each charge that the defect held. A relaxation stops, often at its first step in the second functional, once it is predicted to gain under 4 meV more in the first or 8 meV in the second, and that gain is counted. One that runs out of steps may have up to 50 meV left. The size correction (after Kumagai and Oba) uses a static permittivity of 14.5.", "Where Sc has a partly filled d or f shell, its levels are less sure, since its structures and spins are r²SCAN's, and a hybrid too can misplace such a shell.", "Only the nearest neighbours are listed, so longer bonds may be left out.", "The remaining notes are on the crystal's structure and ground state.", "The gap in r²SCAN is typically 20 to 30% too narrow, by our tests."], "caution": "Some of these results are doubtful; see the notes after them.", "values": {"host_band_gap_eV": 3.81, "stable_charges": [1, 0], "further_charges_may_be_stable": true, "transition_levels": [{"charges": "+1/0", "above_valence_band_eV": null, "below_conduction_band_eV": null}]}, "structure": {"cell": {"a": 5.204}, "sites": [["Mg", "4a", 0, 0, 0], ["S", "4b", 0.5, 0.5, 0.5]], "relaxed_in": "r²SCAN", "starting_structure": "a measured one from the Crystallography Open Database"}, "ground_state": {"method": "r²SCAN", "program": "our DFT code", "energy_above_hull_meV_per_atom": 0, "magnetic_order": "none"}, "notes_on_the_results": {"notes": ["VASP then ran HSE06 on two of the defect's structures and on the perfect cell, with the atoms held. Those are the states that were stable in r²SCAN or might become so, and the hybrid hasn't tested any other charge. The valence-band top is the perfect cell's highest level, moved by r²SCAN's step from its k-point to the true top, and the gap of 3.8 eV is HSE06's by our DFT code.", "As the Fermi level rises through the gap, the defect's charge goes from +1 to 0. (+1/0) isn't settled: at a charge of 0, the study in r²SCAN, with self-interaction taken out, traps its electron, and the hybrid binds it less than that study does, and by under 0.6 eV if at all, on a structure from that study. It isn't known whether the defect can turn negative.", "Counting from the valence-band top, the study from r²SCAN's energies, in the same gap, has (+1/0) at 2.66 eV. That study's energy at a charge of 0 isn't plain r²SCAN's, whose self-interaction tends to spread a carrier. The trapped electron's energy is taken from its orbital, as calculated in the same structure without that carrier. Not all of that study's levels are settled.", "At a charge of +1, it has 6 S at 2.60 Å, where Mg had 6 S at 2.60 Å.", "With self-interaction taken out, the study in r²SCAN traps an electron 1.14 eV from the conduction-band bottom, at a charge of 0. Methods can differ by half an eV or more on such a carrier, even on one structure.", "These further numbers aren't settled. A state at a charge of 0 isn't counted, since a carrier is bound less than in r²SCAN with its self-interaction taken out. If it is counted, then by HSE06's own states, at +1 and 0, (+1/0) lies 0.44 eV below the conduction-band bottom.", "No starting structure put a second electron into the first one's distortion, so a state with two may lie lower than any here, which would deepen its level or add one.", "HSE06 often makes so wide a gap too narrow, by a few tenths of an eV or, in the widest, by over 2 eV, so levels may lie further from one edge or both than is given, and one just inside the true gap may be missed.", "The remaining notes are on the crystal's structure and ground state.", "Learned potentials relaxed some other structures of this formula and put them higher, and DFT didn't calculate them, so one may still be lower."]}, "run_times": {"this_property": ["Our DFT code, r²SCAN single point (2 atoms, 6×6×6 k-mesh): 3 s on 4 vCPUs (Intel Xeon).", "Our DFT code, HSE06 single point with band energies (2 atoms, 5×5×5 k-mesh, bands at 3 k-points): 2 s on 16 vCPUs (AMD EPYC 9R45).", "Our DFT code, r²SCAN single point with band energies (2 atoms, 8×8×8 k-mesh, bands at 4 k-points): 6 s on 4 vCPUs (Intel Xeon).", "Our DFT code, r²SCAN DFPT Γ-point phonons, permittivity and Born charges with their ground state (2 atoms, 6×6×6 k-mesh, 6×6×6 k-mesh for the density and further k-points of its own for the field's response): 13 s on 4 vCPUs (Intel Xeon).", "pydefect, finite-size charge corrections, 14 runs: 2 to 3 s each on 4 vCPUs, summing to 29 s.", "Its runs, timed or not, include those on the perfect crystal, and the semilocal search for the defect's structures."]}}